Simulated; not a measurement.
{"step": "Ti(N(CH3)2)2(NH2)Cl* → Ti(N(CH3)2)2(NH2)* + Cl*", "face": "TiN(100)", "about": "Part of a network of reactions for the thermal atomic layer deposition of TiN on itself. The slab was cut from the crystal at rev-vdW-DF2's lattice (a = 4.230 Å), and is 6.4 Å thick, with its lowest 50% of atoms held and N and Ti outermost. In rev-vdW-DF2 it had the lowest surface energy of 6 endings with the film's own formula, of 6 low-index faces that aren't polar, each in its smallest cell. In rev-vdW-DF2's tests of this slab with Cl, CO and an adatom, a finer k-mesh than the energies' moved an energy of adsorption by up to 0.03 eV (1.4%), a wider cell (where the site was the same) by 0.010 eV (0.5%), and more held layers by 0.12 eV (6.2%), where the percentages are of those energies' mean size. Its low work function can bring the program's warning of density in the vacuum, but 7.5 Å more vacuum moved the energies of NH₃, NH₂ and Br by under 0.001 eV (0.1% of their binding). Vibrations are taken on a rigid slab, so by the reduced mass the stretch of a bond to one of its N, other than H's, can be a quarter or more too low.", "method": "Plane-wave PAW DFT in our DFT code. rev-vdW-DF2 made the structures and vibrations, from starts that learned potentials proposed, and r²SCAN+rVV10, optB88-vdW and RPBE are single points on those structures. optB88-vdW is close kin to rev-vdW-DF2, so their agreement shows little, and RPBE has no dispersion, so it binds large fragments too weakly. A star marks what is adsorbed. Each fragment is alone in its cell on a clean face, where a film that grows is crowded and rough. Energies are electronic, with no zero-point energy unless they say so. The slab is Ti48N48, with its lowest 48 atoms held, in a cell of 1.07 nm² by 25 Å, with a dipole correction. Its k-mesh is 2×2 shifted for structures and 3×3 for energies, which are extrapolated from a Gaussian smearing of 0.2 eV. Each energy had a search for lower electronic states. rev-vdW-DF2's also tested for a magnet, and the other methods have spin only where it found one. Wavenumbers are with the slab held still, so by the reduced mass the stretch of a bond to one of its atoms is too low, by up to about half where that atom is much the lighter. Reactants and products are each at their lowest found, and apart, from runs that aren't among those timed here. Atoms count as bonded within 1.22 times the sum of their covalent radii plus 0.1 Å, and hollows of different stacking aren't told apart.", "search": "The learned potential PET-MAD began 18 scans and 40 guesses with the bonds half made, and refined the lowest, which it also tried at 24 other places. Another learned potential climbed from 32 copies of the lowest tops. DFT tried 3 of the lowest paths, and a lower one may exist. Moves between sites and conformers are taken to be faster than the step. One calculator jumped between all these structures, which is the likely cause of any warning on its trajectory's energy.", "known_errors": ["Against 15 barriers of small molecules on Ru, Rh, Ir and NiAl, derived from measurements (three are those of functionals that match molecular beams, one of them RPBE), the mean absolute error was 0.41 eV (46% of the mean size) in rev-vdW-DF2, 0.50 (55%) in r²SCAN+rVV10, 0.35 (39%) in optB88-vdW and 0.16 (18%) in RPBE. On average rev-vdW-DF2 put the 7 from the gas 0.56 eV (77%) too low, the 5 splittings on the surface 0.29 eV (31%) too low and the 3 recombinations 0.28 eV (22%) too high. In rev-vdW-DF2, 29 differences between them of over 0.2 eV (0.87 on average) were 58% off, and 86% had the right sign. So rev-vdW-DF2 missed our pass mark (0.2 eV and 25%, with differences under 50% off and 85% right in sign). RPBE met it. Trends between faces are barely tested. No measured case had a halogen, a precursor or a large ligand, or was on Mo or a silicide.", "In all 26 whole reactions that were checked against tabulated enthalpies (of metal halides, carbonyls and RuO₄), all four methods put the way from the gaseous precursor to the film too far uphill, by a mean 1.6 to 1.9 eV a molecule (47% to 57% of the mean size). Their spread doesn't show this error, and how it's shared among the steps is unknown.", "A random 162 steps were searched again on PET-MAD alone, about three times as hard and from another seed. In rev-vdW-DF2 its top was over 0.1 eV lower (about 14% of a typical barrier) in 24, and that much higher in 11. Only 10 of the lower ones were converged saddles that lead to the products, and those were at most 0.5 eV lower.", "As a test of the program alone, VASP made r²SCAN+rVV10 single points on the same structures for 1099 steps of smaller fragments without spin. Its barriers differed from our DFT code's by a mean 0.004 eV (0.6% of their mean size), and by at most 0.03."], "outcome": "The top is a saddle that was converged on DFT's forces, with a negative curvature along its mode. DFT relaxations from its two sides gave the structures before and after it. Those could stop at 0.05 eV/Å, so either may be a shelf and no true minimum.", "top_above_the_reactants_eV": {"rev-vdW-DF2": 1.07, "r²SCAN+rVV10": 1.19, "optB88-vdW": 1.07, "RPBE": 0.57, "range": "0.62 eV, 64% of their mean size (0.12 eV without RPBE)"}, "reaction_energy_eV": {"rev-vdW-DF2": 1.11, "r²SCAN+rVV10": 1.21, "optB88-vdW": 1.1, "RPBE": 0.68, "range": "0.53 eV, 52% of their mean size (0.11 eV without RPBE)", "signs": "agree"}, "rates": {"about": "By transition-state theory, at kT/h over the highest in free energy of the top and the two sides, with no tunnelling, diffusion or count of equivalent paths. Where two fragments meet, a constant is per site, and is to be multiplied by both coverages. The adsorbate's atoms vibrate harmonically on a rigid slab, with imaginary modes and those under 50 cm⁻¹ raised to that, which understates the entropy of what is loosely bound.", "°C": [200, 300, 400], "forward": {"rev-vdW-DF2_zero_point_change_to_the_top_eV": -0.07, "rev-vdW-DF2_prefactor_over_the_top_at_300_°C_per_s": "3.2e+14", "log10_rate_constant_per_s": {"rev-vdW-DF2": [3.8, 5.8, 7.1], "r²SCAN+rVV10": [2.5, 4.7, 6.2], "optB88-vdW": [3.8, 5.7, 7.1], "RPBE": [8.9, 10.1, 10.9], "range": [6.4, 5.4, 4.7], "range_without_RPBE": [1.3, 1.1, 0.9]}}, "backward": {"rev-vdW-DF2_zero_point_change_to_the_top_eV": 0.03, "rev-vdW-DF2_prefactor_over_the_top_at_300_°C_per_s": "2.4e+12", "log10_rate_constant_per_s": {"rev-vdW-DF2": [12.5, 12.5, 12.4], "r²SCAN+rVV10": [12.3, 12.3, 12.3], "optB88-vdW": [12.4, 12.4, 12.4], "RPBE": [13.0, 13.1, 13.0], "range": [0.7, 0.8, 0.7], "range_without_RPBE": [0.2, 0.2, 0.1]}}}, "in_rev-vdW-DF2": {"apart": {"Ti(N(CH3)2)2(NH2)Cl*": "Ti to 1 N and 4 Ti; N to 1 Ti (×3); Cl to 1 Ti", "Ti(N(CH3)2)2(NH2)*": "Ti to 1 N and 4 Ti; N to 1 Ti (×3)", "Cl*": "Cl to 1 Ti"}, "along_the_path": {"before": {"eV_against_the_top_on_the_structures_mesh": -0.56, "parting_Ti1–Cl20_Å": 2.51, "bonded": "Ti to 1 N and 4 Ti; N to 1 Ti (×2); Cl to 1 Ti"}, "top": {"eV_against_the_top_on_the_structures_mesh": 0.0, "parting_Ti1–Cl20_Å": 3.65, "bonded": "Ti to 1 N and 4 Ti; N to 1 Ti (×2); Cl to 2 Ti"}, "after": {"eV_against_the_top_on_the_structures_mesh": -0.2, "parting_Ti1–Cl20_Å": 4.67, "bonded": "Ti to 1 N and 4 Ti; N to 1 Ti (×2); Cl to 1 Ti"}}, "at_the_top": {"bonds_to_the_slab_Å": {"Ti1–N(s)": [1.97], "Ti1–Ti(s)": [2.9, 2.94, 3.19, 3.2], "N6–Ti(s)": [2.25], "Cl20–Ti(s)": [2.75, 2.9], "N21–Ti(s)": [2.19]}, "own_bonds_Å": {"Ti1–N6": 2.05, "C2–N6": 1.47, "N6–C7": 1.47, "Ti1–C11": 2.61, "Ti1–N15": 1.9, "C11–N15": 1.46, "N15–C16": 1.44, "Ti1–N21": 2.03}, "bader_charge_e": -0.56, "bader_charges_e": {"Ti1": 1.8, "C2": 0.32, "N6": -1.16, "C7": 0.3, "C11": 0.3, "N15": -1.13, "C16": 0.36, "Cl20": -0.74, "N21": -1.28}, "work_function_eV": {"clean": 3.17, "with_it": 3.12}, "d_band_centre_of_the_bonded_atoms_when_clean_eV": 0.79, "largest_move_of_a_slab_atom_Å": 0.16, "wavenumbers_cm-1": "54i 7 59 80 91 95 113 128 157 162 165 168 182 203 241 249 269 278 288 300 320 339 358 410 505 522 539 573 598 728 901 908 1018 1046 1052 1059 1096 1100 1108 1149 1201 1241 1369 1387 1390 1395 1408 1412 1414 1430 1435 1441 1453 1466 1471 2822 2848 2850 2856 2891 2894 2898 2900 2922 2987 3021 3031 3272 3416", "structure_Å": "Ti1 0.00 0.00 2.07; C2 2.24 1.84 2.87; H3 1.54 2.60 2.51; H4 3.28 2.17 2.63; H5 2.16 1.78 3.97; N6 1.97 0.54 2.24; C7 2.89 -0.44 2.83; H8 2.74 -1.44 2.40; H9 3.94 -0.15 2.65; H10 2.77 -0.50 3.93; C11 -0.87 0.42 4.49; H12 -1.82 -0.04 4.83; H13 -0.48 1.09 5.28; H14 -0.14 -0.42 4.40; N15 -1.02 1.12 3.22; C16 -1.97 2.20 3.31; H17 -2.01 2.76 2.37; H18 -2.99 1.83 3.54; H19 -1.68 2.91 4.12; Cl20 -3.21 -1.71 2.37; N21 0.08 -2.03 2.17; H22 -0.84 -2.40 2.45; H23 0.81 -2.52 2.69; Ti(s) -2.36 -0.36 -0.06; Ti(s) 0.23 -2.06 -0.02; Ti(s) 1.96 0.53 -0.02; Ti(s) -0.62 2.24 -0.13; N(s) -0.19 0.10 0.10; Ti(s) -3.91 -2.80 -0.05"}}, "notes": ["In rev-vdW-DF2, optB88-vdW, RPBE the top lies below the reactants or the products, so the barrier is only the rise to the higher of those."], "notes_on_the_results": {"doubts": ["The minimum just after the top lies 0.23 eV below the products apart, so the way back from there is that much higher."]}, "run_times": ["a search for a fragment's poses with the learned potential PET-MAD (119 atoms): 880 s on 16 vCPUs (Intel Xeon).", "a search for a step's saddles with the learned potential PET-MAD (119 atoms): 2,029 s on 16 vCPUs (Intel Xeon).", "rev-vdW-DF2 search for a saddle and its ends in our DFT code, with the learned potential PET-MAD choosing the steps, 2 runs (119 atoms): 600 to 911 s each on 16 vCPUs (AMD EPYC).", "rev-vdW-DF2 relaxation of a slab in our DFT code (96 atoms): 72 s on 16 vCPUs (Intel Xeon).", "rev-vdW-DF2 single point on a slab in our DFT code, with a search for lower electronic states, 3 runs (96 to 119 atoms): 53 to 1,188 s each on 16 vCPUs (AMD EPYC, Intel Xeon).", "r²SCAN+rVV10 single point on a slab in our DFT code, with a search for lower electronic states, 2 runs (96 to 119 atoms): 141 to 779 s each on 16 vCPUs (AMD EPYC, Intel Xeon).", "optB88-vdW single point on a slab in our DFT code, with a search for lower electronic states, 2 runs (96 to 119 atoms): 53 to 129 s each on 16 vCPUs (AMD EPYC).", "RPBE single point on a slab in our DFT code, with a search for lower electronic states, 2 runs (96 to 119 atoms): 57 to 125 s each on 16 vCPUs (AMD EPYC, Intel Xeon).", "searches for saddles and their ends with a learned potential, and not DFT (119 atoms): 32 s on one shared H100.", "rev-vdW-DF2 force constants of an adsorbate by finite differences in our DFT code, 4 runs (119 atoms): 769 to 2,179 s each on 16 vCPUs (AMD EPYC, Intel Xeon)."]}